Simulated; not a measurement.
{"material": "amorphous SiO₂/largely crystalline HfO₂ with an oxide layer of 50% In and 50% Nb, at 10.9×10¹⁴ cations/cm²", "family": "thinner and thicker dipole layers between amorphous silica and largely crystalline hafnia", "design": {"dopant": "Nb", "codopant": "In", "share": 50, "cations": 12}, "added_cations_1e14_per_cm2": {"In": 5.44, "Nb": 5.44}, "method": "Learned potentials made this structure. NEP89 quenched the two films, and PET-MAD relaxed them, and then, with every mass set to 25 u, melted the middle of the stack at 5000 K, held it at 3200 K for 4.5 ps, cooled it to 1400 K in 9 ps and then to 100 K, and relaxed it. r²SCAN at 500 eV (PAW, Γ point, dipole correction) then relaxed it for up to 12 steps, towards 0.12 eV/Å. Atoms tagged 0 stayed where the potentials put them, and those tagged 2 moved as one body. The undoped stacks' and crystalline oxides' values were calculated beforehand in the DFT code, with the same PAW files. A threshold shift is the vacuum step of a blank, which is the same stack with a layer of HfO₂, less this stack's. The blank's layer has as many cations as this one. What HSE06 adds to the blank is taken from a blank with eight. No cell was tested for whether bonds still join the silica to the hafnia.", "check_against_measurements": "At this dose the method failed its check. With La, Al and Y, mean shifts from the blank were 0.37 V off, where predicting no shift gives 0.29, though the three came out in the measured order. From the stack with no layer, which wasn't the check's zero, they were 0.20 V off. The measured values were interpolated or scaled from other doses, and the other elements and quantities are unchecked at this one. No measured shift was compared for In. No measured shift was compared for Nb.", "limits": "There is no silicon channel, gate metal or fixed charge, and the layer was put at the interface by hand. The potentials have no explicit long-range electrostatics. PET-MAD's energies favour large dipoles more than r²SCAN's do, so it probably exaggerates differences between layers. The slab's free faces can set its gap. The melt's height is fixed by an assumed volume for each oxide, which the added thickness mostly repeats.", "note": "This is one small glass. Its step scatters from glass to glass by 0.6 to 1.2 V, depending on the layer, so only the mean of many is a prediction. A state's shares are as the DFT code divides it among the atoms, and another division would give other shares.", "zero_of_the_shifts": "The blank only adds HfO₂ to HfO₂, which should shift nothing, yet its vacuum step lies 0.41 ± 0.05 V from that of the stack with no layer, for an unknown cause. So the zero of these shifts is unsure by about that much, and those from the blank were mostly more negative than the measured ones. This layer's mean shift is negative from the blank and positive from the stack with no layer, so the calculation doesn't show which way it moves a threshold.", "threshold_shift_of_all_cells_V": {"mean": -0.185, "standard_error": 0.071, "cells": 127, "mean_from_the_stack_with_no_layer": 0.226}, "r2SCAN": {"vacuum_step_hafnia_less_silica_eV": -1.894, "slab_gap_eV": 3.449, "highest_filled_state_shares": {"O": 0.95, "Si": 0.02, "Hf": 0.0, "In": 0.01, "Nb": 0.01}, "lowest_empty_state_shares": {"O": 0.34, "Si": 0.01, "Hf": 0.02, "In": 0.06, "Nb": 0.58}, "threshold_shift_V": -0.051, "largest_force_left_eV_per_angstrom": 0.215, "dopants": {"In": {"effective_coordination_number": 4.76, "oxygen_bond_angstrom": 2.11, "share_of_its_oxygens_on_Si": 0.28, "share_of_its_oxygens_on_Hf": 0.24}, "Nb": {"effective_coordination_number": 4.53, "oxygen_bond_angstrom": 1.906, "share_of_its_oxygens_on_Si": 0.17, "share_of_its_oxygens_on_Hf": 0.25}}, "Si_O_Si_bridges": 44, "oxygens_on_one_Si": 8, "O_O_bonds": 0}, "structure_from_the_learned_potentials": {"cell_angstrom": [10.5, 10.5, 31.0], "elements": "O O O O O Si Si O O O O O O O Si O O Si O O O Si Si Si Si O O Si O O O Si O Si O O O O O O O Si O O O Si O Si O O Si Si O O Si O Si O O Si Si O O O Si O Si O O Si O Si Hf Hf Hf Hf Hf O O O O Hf O O Hf O Hf Hf Hf O O O O Hf O Hf O O O O O O O O O O O O O O O Hf Hf O Hf O Hf O O O Hf O Hf O O O O Hf O Hf O Hf Hf Hf O O O O O O O O O Hf In In O O O In Nb O O O O O O O O Nb O O O O O O O In Nb Nb O Nb Nb O In O O O In O", "tags": "111011110011111000011110100010110000011011011000010000010010110001100001212121212122212122111222111222212211211212212212111122111111212212212211111111111111111111111111111111111111", "positions_angstrom": [[3.386, 10.356, 14.524], [2.833, 7.498, 10.477], [2.223, 4.695, 10.128], [6.349, 4.383, 5.844], [6.922, 8.992, 9.312], [3.698, 7.228, 11.829], [2.329, 4.65, 11.752], [5.092, 6.442, 11.577], [3.03, 7.819, 6.197], [0.044, 4.913, 8.575], [0.005, 0.308, 10.041], [0.819, 4.274, 12.277], [7.916, 10.326, 11.333], [7.386, 5.041, 11.263], [4.393, 10.066, 13.353], [4.617, 9.996, 6.365], [5.6, 1.878, 5.851], [1.66, 4.864, 8.631], [2.139, 3.711, 7.599], [2.764, 6.045, 12.504], [7.422, 7.652, 11.507], [7.628, 3.481, 10.891], [2.482, 8.77, 9.532], [7.954, 4.515, 6.109], [6.574, 6.38, 10.95], [3.749, 8.804, 8.546], [10.024, 2.492, 7.53], [2.183, 3.877, 5.978], [6.382, 2.878, 10.062], [4.959, 3.397, 7.924], [4.307, 0.859, 12.292], [10.217, 0.448, 14.014], [3.728, 3.622, 5.548], [8.817, 10.15, 6.245], [9.662, 0.844, 5.513], [1.021, 2.878, 5.383], [1.15, 9.013, 8.543], [3.44, 3.5, 12.108], [6.411, 6.434, 9.336], [2.187, 6.271, 8.036], [0.459, 10.286, 12.711], [3.409, 1.978, 11.504], [5.723, 0.973, 8.323], [9.383, 8.519, 9.989], [1.806, 1.692, 11.54], [6.803, 7.678, 8.396], [1.872, 5.429, 5.569], [10.202, 9.527, 9.027], [5.679, 7.827, 7.227], [4.047, 8.598, 12.646], [5.149, 3.364, 6.296], [10.038, 2.383, 5.902], [9.385, 9.998, 7.746], [8.171, 4.303, 7.724], [5.798, 0.552, 6.741], [3.935, 2.008, 9.972], [9.48, 3.697, 8.472], [8.848, 3.365, 5.362], [0.469, 0.391, 15.453], [4.233, 8.568, 7.032], [7.914, 8.931, 10.623], [8.972, 3.289, 9.96], [7.244, 10.468, 6.362], [8.555, 5.945, 5.592], [9.135, 7.288, 6.312], [2.301, 9.886, 10.697], [5.25, 2.314, 9.09], [8.223, 7.359, 7.67], [0.26, 7.228, 6.489], [1.817, 6.752, 6.525], [8.934, 8.699, 5.51], [1.067, 0.287, 11.261], [0.953, 1.284, 25.201], [5.364, 4.745, 21.619], [3.548, 3.035, 24.116], [10.441, 8.235, 21.51], [8.796, 6.534, 24.093], [8.234, 6.213, 18.083], [2.432, 4.783, 23.821], [3.822, 3.034, 21.982], [7.676, 4.785, 23.808], [2.582, 3.142, 20.3], [4.919, 3.039, 25.59], [7.361, 10.029, 25.626], [6.213, 1.283, 25.212], [9.353, 1.153, 19.824], [3.549, 6.536, 24.114], [7.891, 6.666, 20.068], [8.794, 10.034, 24.092], [2.105, 3.032, 25.637], [6.369, 6.483, 21.513], [1.089, 3.054, 21.787], [6.772, 4.822, 15.565], [6.213, 4.784, 25.21], [10.163, 3.034, 25.568], [0.958, 4.782, 25.203], [6.624, 8.346, 19.864], [7.055, 8.337, 15.757], [3.997, 4.991, 20.155], [4.958, 1.291, 23.631], [4.958, 8.285, 23.629], [7.362, 6.534, 25.624], [2.104, 6.535, 25.63], [1.274, 8.022, 19.942], [7.678, 8.284, 23.805], [10.205, 1.288, 23.611], [4.453, 2.251, 19.715], [9.07, 2.936, 21.851], [10.206, 8.288, 23.613], [6.37, 10.054, 21.735], [6.439, 2.974, 21.688], [6.215, 8.282, 25.208], [7.87, 2.91, 20.144], [7.361, 3.036, 25.626], [0.957, 8.285, 25.201], [3.864, 6.55, 22.073], [3.546, 10.038, 24.113], [4.917, 10.038, 25.585], [0.357, 5.602, 14.572], [2.103, 10.035, 25.634], [2.389, 9.771, 19.931], [9.047, 6.512, 21.858], [5.204, 1.279, 21.449], [9.097, 8.336, 19.987], [10.164, 6.536, 25.567], [4.917, 6.536, 25.589], [1.084, 6.511, 21.967], [5.181, 8.306, 21.436], [1.436, 10.091, 18.072], [2.508, 6.522, 20.542], [9.057, 10.064, 21.948], [10.456, 4.762, 21.545], [8.794, 3.035, 24.093], [0.114, 1.263, 21.5], [2.43, 1.287, 23.818], [10.206, 4.783, 23.615], [2.207, 7.971, 15.795], [2.432, 8.288, 23.82], [4.956, 4.789, 23.63], [3.834, 10.141, 21.779], [10.161, 10.04, 25.567], [7.677, 1.284, 23.815], [1.071, 9.948, 21.583], [7.821, 9.988, 20.331], [6.862, 6.571, 16.622], [10.324, 0.897, 17.79], [2.967, 5.006, 15.857], [0.732, 5.946, 17.403], [5.119, 6.068, 17.642], [7.296, 0.933, 12.871], [4.921, 4.453, 18.418], [1.759, 1.325, 20.093], [9.864, 1.98, 13.578], [9.287, 3.744, 15.596], [3.326, 1.361, 16.863], [3.752, 8.089, 20.059], [7.688, 2.798, 12.33], [8.612, 10.434, 17.068], [8.716, 10.282, 14.223], [7.376, 10.132, 15.737], [0.526, 2.842, 17.694], [3.124, 3.804, 18.289], [9.131, 4.7, 19.975], [5.968, 10.164, 13.866], [6.722, 1.174, 19.773], [1.577, 2.991, 14.624], [4.144, 10.318, 18.991], [2.253, 3.141, 16.552], [7.542, 3.256, 16.135], [4.803, 1.172, 17.984], [5.659, 3.025, 17.365], [0.119, 3.718, 13.941], [1.624, 6.244, 15.815], [8.204, 3.081, 17.976], [9.795, 4.599, 17.909], [7.184, 1.75, 15.143], [1.392, 4.845, 20.05], [5.942, 0.158, 16.922], [2.245, 9.99, 16.109], [6.473, 4.526, 19.696]]}, "structure_after_r2SCAN": {"cell_angstrom": [10.5, 10.5, 31.0], "elements": "O O O O O Si Si O O O O O O O Si O O Si O O O Si Si Si Si O O Si O O O Si O Si O O O O O O O Si O O O Si O Si O O Si Si O O Si O Si O O Si Si O O O Si O Si O O Si O Si Hf Hf Hf Hf Hf O O O O Hf O O Hf O Hf Hf Hf O O O O Hf O Hf O O O O O O O O O O O O O O O Hf Hf O Hf O Hf O O O Hf O Hf O O O O Hf O Hf O Hf Hf Hf O O O O O O O O O Hf In In O O O In Nb O O O O O O O O Nb O O O O O O O In Nb Nb O Nb Nb O In O O O In O", "tags": "111011110011111000011110100010110000011011011000010000010010110001100001212121212122212122111222111222212211211212212212111122111111212212212211111111111111111111111111111111111111", "positions_angstrom": [[3.456, 10.155, 14.453], [2.763, 7.401, 10.424], [2.253, 4.632, 10.103], [6.349, 4.383, 5.844], [6.911, 9.006, 9.287], [3.618, 7.094, 11.772], [2.241, 4.52, 11.722], [5.022, 6.311, 11.547], [3.03, 7.819, 6.197], [0.044, 4.913, 8.575], [0.032, 0.278, 10.056], [0.709, 4.056, 12.089], [7.913, 10.357, 11.262], [7.387, 5.074, 11.222], [4.429, 9.917, 13.229], [4.617, 9.996, 6.365], [5.6, 1.878, 5.851], [1.66, 4.864, 8.631], [2.139, 3.711, 7.599], [2.648, 5.936, 12.463], [7.325, 7.683, 11.483], [7.651, 3.521, 10.88], [2.476, 8.705, 9.5], [7.954, 4.515, 6.109], [6.513, 6.383, 10.933], [3.749, 8.804, 8.546], [10.024, 2.492, 7.53], [2.183, 3.877, 5.978], [6.374, 2.826, 10.159], [4.959, 3.397, 7.924], [4.322, 0.781, 12.267], [10.152, -0.005, 13.886], [3.728, 3.622, 5.548], [8.817, 10.15, 6.245], [9.662, 0.844, 5.513], [1.021, 2.878, 5.383], [1.15, 9.013, 8.543], [3.367, 3.405, 12.14], [6.363, 6.448, 9.326], [2.187, 6.271, 8.036], [0.542, 9.946, 12.631], [3.397, 1.893, 11.507], [5.723, 0.973, 8.323], [9.366, 8.518, 9.989], [1.808, 1.547, 11.602], [6.803, 7.678, 8.396], [1.872, 5.429, 5.569], [10.202, 9.527, 9.027], [5.679, 7.827, 7.227], [4.006, 8.474, 12.54], [5.149, 3.364, 6.296], [10.038, 2.383, 5.902], [9.385, 9.998, 7.746], [8.171, 4.303, 7.724], [5.798, 0.552, 6.741], [3.928, 2.0, 9.978], [9.48, 3.697, 8.472], [8.848, 3.365, 5.362], [0.432, 0.047, 15.312], [4.233, 8.568, 7.032], [7.89, 8.935, 10.597], [8.971, 3.279, 9.947], [7.244, 10.468, 6.362], [8.555, 5.945, 5.592], [9.135, 7.288, 6.312], [2.37, 9.827, 10.655], [5.254, 2.313, 9.103], [8.223, 7.359, 7.67], [0.26, 7.228, 6.489], [1.817, 6.752, 6.525], [8.934, 8.699, 5.51], [1.11, 0.144, 11.251], [0.684, 0.79, 24.827], [5.098, 4.203, 21.251], [3.278, 2.54, 23.742], [10.167, 7.766, 21.135], [8.527, 6.04, 23.719], [8.014, 5.7, 17.738], [2.162, 4.289, 23.447], [3.536, 2.55, 21.593], [7.407, 4.291, 23.434], [2.317, 2.707, 19.879], [4.649, 2.544, 25.216], [7.091, 9.534, 25.252], [5.943, 0.788, 24.838], [9.144, 0.678, 19.487], [3.279, 6.042, 23.74], [7.607, 6.143, 19.727], [8.525, 9.54, 23.718], [1.836, 2.538, 25.263], [6.081, 5.983, 21.17], [0.841, 2.607, 21.394], [6.528, 4.356, 15.241], [5.944, 4.29, 24.836], [9.894, 2.54, 25.194], [0.688, 4.287, 24.829], [6.374, 7.834, 19.498], [6.871, 7.857, 15.447], [3.746, 4.559, 19.794], [4.688, 0.796, 23.257], [4.689, 7.79, 23.255], [7.092, 6.04, 25.25], [1.834, 6.04, 25.256], [1.034, 7.592, 19.611], [7.408, 7.789, 23.431], [9.936, 0.793, 23.237], [4.286, 2.036, 19.315], [8.816, 2.455, 21.506], [9.936, 7.794, 23.239], [6.092, 9.598, 21.288], [6.16, 2.419, 21.306], [5.945, 7.787, 24.834], [7.624, 2.436, 19.807], [7.092, 2.541, 25.252], [0.688, 7.791, 24.827], [3.572, 6.1, 21.696], [3.277, 9.543, 23.739], [4.648, 9.543, 25.211], [0.016, 5.209, 14.274], [1.833, 9.54, 25.26], [2.193, 9.321, 19.674], [8.773, 6.026, 21.496], [4.865, 0.752, 20.99], [8.838, 7.828, 19.605], [9.895, 6.041, 25.193], [4.648, 6.042, 25.215], [0.816, 6.038, 21.587], [4.935, 7.807, 21.066], [1.349, 9.622, 17.796], [2.245, 6.073, 20.16], [8.778, 9.558, 21.561], [10.211, 4.3, 21.187], [8.525, 2.541, 23.719], [-0.121, 0.805, 21.157], [2.16, 0.792, 23.444], [9.936, 4.288, 23.241], [2.015, 7.549, 15.379], [2.163, 7.794, 23.446], [4.686, 4.295, 23.256], [3.535, 9.601, 21.535], [9.892, 9.546, 25.193], [7.407, 0.789, 23.441], [0.806, 9.482, 21.242], [7.578, 9.492, 19.912], [6.639, 6.096, 16.295], [10.178, 0.41, 17.492], [2.676, 4.537, 15.404], [0.562, 5.544, 17.054], [4.901, 5.605, 17.313], [7.464, 0.946, 12.841], [4.666, 3.986, 18.083], [1.569, 0.859, 19.785], [9.59, 1.44, 13.39], [9.077, 3.377, 15.34], [3.182, 0.939, 16.757], [3.528, 7.636, 19.651], [7.923, 2.92, 12.358], [8.427, 9.93, 16.87], [8.74, 9.689, 14.118], [7.26, 9.63, 15.442], [0.374, 2.372, 17.422], [2.867, 3.466, 17.866], [8.897, 4.216, 19.635], [6.023, 9.936, 13.652], [6.497, 0.716, 19.302], [1.132, 2.629, 14.315], [4.11, 10.101, 19.112], [2.041, 2.641, 16.156], [7.348, 2.86, 15.908], [4.743, 0.724, 17.74], [5.491, 2.549, 17.053], [-0.288, 3.378, 13.574], [1.381, 5.822, 15.426], [8.036, 2.643, 17.692], [9.67, 4.154, 17.609], [7.152, 1.3, 14.944], [1.127, 4.4, 19.651], [5.743, -0.37, 16.636], [2.196, 9.526, 15.865], [6.258, 4.088, 19.379]]}, "run_times": ["melt and quench of 2 cells with the learned potential PET-MAD, 64 runs (180 atoms): 2,372 to 5,645 s each on 4 vCPUs (AMD EPYC, Intel Xeon).", "r²SCAN relaxation, 128 runs (180 atoms): 135 to 1,018 s each on 16 vCPUs (AMD EPYC, Intel Xeon).", "HSE06 single point, 4 runs (180 atoms): 771 to 895 s each on 16 vCPUs (AMD EPYC)."]}